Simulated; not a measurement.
{"formula": "Rb2KGaCl6", "space_group": "P-3m1", "property": "relaxed structure and formation energy", "method": {"name": "r²SCAN+rVV10", "program": "dft"}, "notes": ["A learned potential took the relaxation's first steps, and DFT finished it. No distortion of lower symmetry was looked for, except any that an order of spins or orbitals brings, so the crystal may be unstable against one.", "The hull is built from a list of measured and predicted phases of these elements, in the same method. Most of those were relaxed by a learned potential and then loosely by DFT, which in a few left the potential's cell as it was.", "The formation energy is relative to bcc Rb, bcc K, α-Ga and Cl₂ molecules.", "The gap of a halide in r²SCAN+rVV10 is typically 25 to 35% too narrow, by our tests."], "structure": {"cell": {"a": 7.034, "c": 7.471}, "sites": [["Rb", "2d", "1/3", "2/3", 0.3474], ["K", "1a", 0, 0, 0], ["Ga", "1b", 0, 0, 0.5], ["Cl", "6i", 0.1595, 0.8405, 0.685]], "relaxed_in": "r²SCAN+rVV10", "before_relaxation": {"source": "a calculated one from the Alexandria database", "space_group": "P-3m1", "cell": {"a": 7.294, "c": 7.678}, "sites": [["Rb", "2d", "1/3", "2/3", 0.363], ["K", "1a", 0, 0, 0], ["Ga", "1b", 0, 0, 0.5], ["Cl", "6i", 0.1554, 0.8446, 0.6833]]}}, "values": {"formation_energy_eV_per_atom": -1.944, "energy_above_hull_meV_per_atom": 54, "cohesive_energy_eV_per_atom": 3.29, "band_gap_eV": 3.89, "gap_is_direct": true, "least_direct_gap_eV": 3.89, "density_g_per_cm3": 2.55, "volume_Å3_per_atom": 32.01, "magnetic_order": "none", "dimensions_of_bonding": 3, "is_polar": false, "nearest_neighbours_Å": {"Ga–Cl": 2.39, "K–Cl": 3.05, "Rb–Cl": 3.29}, "neighbours": {"Rb": "9 Cl (3 at 3.29 and 6 at 3.53 Å)", "K": "6 Cl at 3.05 Å", "Ga": "6 Cl at 2.39 Å [GaCl₆ octahedron]", "Cl": "1 Ga at 2.39 Å, 1 K at 3.05 Å and 3 Rb (1 at 3.29 and 2 at 3.53 Å)"}, "shortest_distances_of_other_pairs_Å": {"K–Ga": 3.74}, "lowest_mixture_of_other_formulas": [{"formula": "RbGaCl4", "space_group": "Pnma", "share_of_atoms": 0.6, "formation_energy_eV_per_atom": -1.806, "structure_is_from": "the Materials Project"}, {"formula": "KCl", "space_group": "Fm-3m", "share_of_atoms": 0.2, "formation_energy_eV_per_atom": -2.288, "structure_is_from": "the Materials Project"}, {"formula": "RbCl", "space_group": "Pm-3m", "share_of_atoms": 0.2, "formation_energy_eV_per_atom": -2.282, "structure_is_from": "the Materials Project"}], "energy_above_that_mixture_meV_per_atom": 54}, "notes_on_the_results": {"notes": ["Another structure of this formula, one from the Materials Project in space group Fm-3m, lies 9 meV per atom below the crystal. That structure has a formation energy of −1.953 eV per atom and 28.9 Å³ per atom, and is listed with 10 atoms in its primitive cell. On its own mesh of k-points, that structure's gap is 4.2 eV in r²SCAN+rVV10.", "The RbCl in the mixture lies 5 meV per atom below its usual form, which is in space group Fm-3m (COD 9009736).", "No moments survive from a start with parallel spins.", "The band gap is direct, at Γ."], "on_the_method": {"known_error": "On compounds with a large volume per atom in our tests, it missed measured formation enthalpies by 0.06 eV per atom and volumes by 1.7% on average. Its competing phases and elements may have used any of our builds. Put on one zero, their energies agreed within 0.13 meV per atom in nine of ten, but about one magnetic run in fifty ended in another state."}}, "run_times": {"relaxation_and_ground_state": ["The learned potential PET-MAD, first guess at the structure, which DFT may not use (10 atoms): 16 s on 4 vCPUs (AMD EPYC).", "r²SCAN+rVV10 single point, 2 runs (10 atoms): 20 s (135 k-points) and 22 s (36 k-points, spin-polarised) on 4 vCPUs (Intel Xeon).", "r²SCAN+rVV10 relaxation (10 atoms, 36 k-points, 5 steps): 25 s on 4 vCPUs (Intel Xeon).", "r²SCAN+rVV10 single point with band energies, 2 runs (10 atoms, 36 k-points): 10 s (bands at 3 k-points) and 25 s (bands at 39 k-points) on 4 vCPUs (Intel Xeon).", "Together these used 7.9 vCPU-minutes."]}}